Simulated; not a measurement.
{"property": "adsorption energy beyond DFT", "adsorbate": "RuCp2", "adsorbate_name": "bis(cyclopentadienyl)ruthenium", "adsorbate_formula": "C10H10Ru", "surface": "bare cubic TaN(100), distorted", "series": ["Adsorption of compounds of Ru on bare cubic TaN(100), distorted, changing the ligands", "Adsorption of the compounds MCp2 on bare cubic TaN(100), distorted, changing the central atom M", "Adsorption of RuCp2 on the bare (100) faces of cubic nitrides and carbides, changing the compound"], "definition": "The energy of the slab with one adsorbate, less those of the relaxed clean slab and the free adsorbate, so that a negative one means binding. It has no zero-point, thermal or spin–orbit term.", "slab": "The slab was cut from the bulk crystal, with 3 atomic layers. The lowest is held at the bulk's places. The best arrangements from annealing with the learned potential PET-MAD-S were at most 0.01 eV lower in DFT. Its cell has 48 Ta and 48 N, and one adsorbate on one side, which is 0.65 per nm².", "structures": "A value beyond DFT is from single points on r²SCAN+rVV10's lattice and structures, and not at its own minimum. The structure with the adsorbate is the lowest found in which it stays whole, from poses that learned potentials proposed. Its Ru is bonded to 2 N and 2 Ta of the surface; 5 of its C are each bonded to 1 Ta of the surface. Within the adsorbate 5 Ru–C bonds opened.", "methods": {"RPA": "Exact exchange and the RPA's correlation on PBEsol's orbitals, with PAW, cutoffs of 570 eV for the orbitals and 200 eV for the response, and the DFT code's own corrections for that cutoff and for the mesh. It takes the whole slab, without spin, in a cell 22 Å high, with a shifted 2×2 mesh, and the free adsorbate in a box. The slab has Fermi–Dirac smearing of 0.1 eV.", "the functionals": "Plane-wave PAW DFT, with a dipole correction and Gaussian smearing of 0.2 eV, extrapolated to none. r²SCAN+rVV10 relaxed the slabs at a cutoff of 570 eV with a Γ-centred 3×3 mesh. rev-vdW-DF2 and vdW-DF2 each relaxed the lowest structure and its references again, with no search of its own (so a looser form may be lower in it) and with the slab scaled to its own lattice, at 510 eV (570 for vdW-DF2). The free adsorbate is in a box, at Γ with 0.01 eV of smearing, relaxed from a conformer that the learned potential OrbMol chose. The DFT code's cutoffs are the middle of a smooth edge, and its single points have its search for lower electronic states. The slab's runs have no spin, and that with the adsorbate was tested for a magnetic state."}, "known_errors": {"beyond DFT": "This sort of face and adsorbate is unchecked against measurements. In tests of convergence alone, a finer mesh or a higher response cutoff moved the RPA by 0.01 eV (1%) on average.", "the functionals": "Against 5 measured energies of small molecules on RuO₂, IrO₂ and TiN, r²SCAN+rVV10 failed our check. It missed them by 0.47 eV on average (41% of their mean), mostly binding too strongly. The other methods' errors in the energies were 31% in rev-vdW-DF2, 17% in vdW-DF2 and 36% in RPBE. None of those adsorbates had Ru. Against the RPA on its own structures, on Cu, Ru, Mo and TiN, r²SCAN+rVV10 bound molecules more strongly by 0.42 eV on average (44%, in 38 cases), and atoms and radicals by 0.45 eV (12%, in 17). rev-vdW-DF2 did so by 21% and 13%. In 70 random cases, two searches that were at least as thorough as this one differed by over 0.05 eV in five (by up to 1.2 eV, or about 50%), and in a sixth only one of them found a minimum with the molecule whole. So a lower structure is missed in a few per cent or more. In 25 cases, 1.3 to 2 times the area moved the energy by 0.02 eV on average (1%), and 0.19 at most. On ten metallic faces two more held layers moved CO's and O's energies by 0.06 eV on average (2%), and by 0.13 at most. "}, "notes": ["A ligand has slipped or loosened, so that 5 of the molecule's 10 Ru–C bonds are still near a normal length.", "Real cubic TaN has vacancies. This perfect, thin slab distorts, which lifts one top N in four and lowers the energy by about 0.17 eV for each top Ta. That pattern is this cell's, not a measured one, and an adsorbate can change it.", "The energies here count from a higher, metastable form."], "doubts": ["Some of these results are doubtful; see the notes after them."], "adsorption_energy_eV": {"RPA": -1.17, "r²SCAN+rVV10": -1.91, "rev-vdW-DF2": -1.57, "vdW-DF2": -1.09}, "agreement": "All the methods agree on the sign.", "structure": {"about": "In Å, from the slab's nearest atom, with z along the outward normal.", "cell_ang": [[12.409, 0.0, 0.0], [0.0, 12.409, 0.0], [0.0, 0.0, 26.0]], "adsorbate": ["Ru -1.46 -0.01 1.55", "C -2.58 -0.07 3.37", "C -3.11 -1.19 2.68", "C -4.37 -0.82 1.97", "C -4.36 0.74 1.99", "C -3.11 1.08 2.72", "H -1.93 -0.09 4.23", "H -2.88 -2.22 2.95", "H -5.24 -1.24 2.50", "H -5.24 1.15 2.52", "H -2.88 2.09 3.04", "C 0.23 -0.69 2.77", "C 0.12 0.74 2.85", "C 1.38 1.30 2.36", "C 2.26 0.25 2.12", "C 1.57 -1.03 2.18", "H -0.21 -1.38 3.49", "H -0.42 1.30 3.62", "H 1.69 2.33 2.51", "H 3.33 0.36 2.01", "H 2.10 -1.87 2.62"], "nearest_atoms_of_the_slab": ["N 0.00 0.00 0.00", "Ta -4.54 -1.51 -0.16", "Ta -4.53 1.46 -0.14", "N -2.86 -0.02 -0.23", "Ta 1.68 -1.40 -0.14", "N 3.39 -0.04 -0.31", "Ta 1.70 1.41 -0.22", "Ta -1.29 -1.79 -0.34", "Ta -1.27 1.78 -0.34", "N -6.12 -0.01 -0.04", "N 0.29 3.16 0.01", "N -5.93 -3.15 0.11", "Ta 4.97 1.64 -0.37", "N -5.92 3.12 0.12", "N 3.35 3.11 -0.19", "N -2.88 -3.19 -0.19", "N 0.30 -3.16 0.03", "N 3.35 -3.13 -0.19", "N -2.87 3.17 -0.18", "Ta 4.96 -1.66 -0.37", "Ta 1.68 4.75 -0.32"]}, "notes_on_the_results": {"doubts": ["It counts as whole, but has 5 Ru–C bonds stretched by over 18%, and so has gone part of the way to a reaction."]}, "run_times": ["the RPA on PBEsol's orbitals, in the DFT code (117 atoms): 4,149 s on one H100.", "the RPA on PBEsol's orbitals, in the DFT code (96 atoms): 456 s on one H200.", "the RPA on PBEsol's orbitals, for the free adsorbate, in the DFT code (21 atoms): 56 s on one H200."]}